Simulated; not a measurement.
{"formula": "Ba21Si2O5", "space_group": "Fd-3m", "property": "band gap", "method": {"name": "HSE06, without phonons or spin–orbit coupling", "program": "dft", "known_error": "In our tests HSE06 gave no result for about one crystal in 500."}, "caution": "The crystal's structure or ground state is in some doubt; see the notes after the results.", "structure": {"origin_choice": 2, "cell": {"a": 21.184}, "sites": [["Ba", "8a", 0.125, 0.125, 0.125], ["Ba", "16c", 0, 0, 0], ["Ba", "48f", 0.4996, 0.125, 0.125], ["Ba", "96g", 0.0498, 0.0498, 0.3306], ["Si", "16d", 0.5, 0.5, 0.5], ["O", "8b", 0.375, 0.375, 0.375], ["O", "32e", 0.2836, 0.2836, 0.2836]], "relaxed_in": "r²SCAN", "starting_structure": "a calculated one from the Open Quantum Materials Database"}, "values": {"band_gap_eV": null}, "ground_state": {"method": "r²SCAN", "program": "dft", "energy_above_hull_meV_per_atom": 40, "band_gap_eV": 0.0, "magnetic_order": "antiferromagnetic"}, "notes_on_the_results": {"notes": ["HSE06 gave no result. By the plan of the DFT code, the quick way to the hybrid's levels needs more memory than this cell's run had here, and no run with more gave a result. Another build or program may need far less.", "The remaining notes are on the crystal's structure and ground state.", "Only some starts reach its moments, and DFT often gives such a metal moments that the real one lacks, so this one's may not be real.", "In its magnetic order, a distortion shifts atoms by up to 0.05 Å, which is averaged out in the structure that is given."]}, "run_times": {"this_property": ["The DFT code, check of an input that wasn't run, unfinished: 10 s on 32 vCPUs (Intel Xeon)."]}}